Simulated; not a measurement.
{"material": "amorphous Ga₂Ti₂O₇ on monolayer MoSe₂", "family": "amorphous insulators on monolayer channels", "design": {"channel": "MoSe2", "host": "Ga", "guest": "Ti", "share": 0.5, "nitrogen": 0}, "what": "one periodic stack of amorphous Ga₂Ti₂O₇ and monolayer MoSe₂, with two interfaces", "formula": "Ga24Mo12Ti24H8O88Se24", "method": "A stack is periodic, with one perfect trigonal prismatic sheet of 12 formula units between the two faces of a film of the insulator. The film was melted and quenched alone by the learned potential PET-MAD, with every mass set to 25 u, and four hydrogens on each face, which extra anions balance (two H₂O in an oxide). Restraints kept it within 21 Å, the anions apart, and each hydrogen on an anion near its face. That potential, with D3's dispersion, laid the sheet on the film and set the stack's height. Then r²SCAN+rVV10 relaxed its atoms for up to about eight steps at Γ, and r²SCAN at one other k-point lined up the sheet and the film's middle by the potentials at their atoms. The insulator's edges are medians over 6 cells of the glass alone, which PET-MAD quenched and r²SCAN relaxed. They are from PBE0 with 1/ε∞ of exact exchange, in one snapshot of PET-MAD's zero-point and 300 K vibrations. The sheet is cut from the 2H crystal, as r²SCAN+rVV10 relaxes that. Its edges are the free sheet's in HSE06, each moved as spin–orbit coupling moves r²SCAN's. The code is our DFT code, but for the crystal, the spin–orbit shifts and the glass's ε∞, which are VASP's.", "check_against_measurements": {"summary": "This method failed its check, against 20 barriers for holes by photoemission on MoS₂ and WS₂ of one or more layers. A change of insulator was 1.31 eV off (root mean square), where 0.5 was allowed and predicting no change gives 1.28. The values were 1.0 eV off, and the worst, one each of TiO₂ and ZnO, 2.5 eV. Three changes of channel on silica were 0.95 eV off, against 0.57. Six conduction edges by internal photoemission were from 0.4 eV too low to 1.4 eV too high. These figures are from before hydrogen was tethered to the anions in the melt. The channel's gap, which the barrier for electrons subtracts, is unchecked, as are the density, the permittivity and the bonds.", "properties": {}}, "caveats": ["The barriers rest on the dipoles of the film's faces, which the potential and the assumed amount of hydrogen set, and the standard errors leave that out. The potential feels no long-range field, and nothing keeps a film unpolarised. So a stack's barriers are for the film's middle, between faces whose own can differ by 2 eV. An insulator that is grown on a sheet may meet it quite differently, and its screening of the sheet's gap isn't included.", "A stack has a gap if r²SCAN gives it over 0.3 eV at its one k-point. The others are averaged in, and the mean is unsound if they are the majority.", "By our own rule, a cell is partly crystallised if its cations' strongest Bragg peak is over half a perfect crystal's. Glassy ones have 0.15 to 0.4 of it, and some lie between.", "The hybrid's gaps of these glasses can miss those of real films by about 2 eV either way. Silica's is 9.9 eV against a measured 8.9 (Afanas'ev and Stesmans, 2000).", "The quick quench leaves defects in some films, such as molecules of water, or silicon with under four anions."], "this_stack": {"electron_barrier_ev": 1.102, "hole_barrier_ev": 2.461, "r2scan_gap_at_one_k_point_ev": 1.926}, "mean_of_all_stacks": {"electron_barrier_ev": 0.623, "hole_barrier_ev": 2.94, "percent_with_a_gap": 100.0}, "partly_crystallised": false, "strongest_bragg_peak_of_the_cations": 0.173, "closest_pair_across_without_hydrogen": {"atoms": "Se–O", "angstrom": 2.96}, "hydrogens_on_no_anion": 0, "oxygens_with_two_or_more_hydrogens": 1, "quench_ps": 14.7, "structure_from_learned_potential": {"lattice_angstrom": [[11.46, 0.0, 0.0], [-5.73, 9.924, 0.0], [0.0, 0.0, 25.527]], "sites_fractional": [["Mo", 0.1854, 0.6724, 0.0639], ["Se", 0.8538, 0.3408, 0.9998], ["Se", 0.852, 0.3403, 0.1289], ["Mo", 0.3523, 0.0059, 0.0644], ["Se", 0.0186, 0.6726, 0.9991], ["Se", 0.0184, 0.6725, 0.1288], ["Mo", 0.1851, 0.1722, 0.0634], ["Se", 0.853, 0.8415, 0.9998], ["Se", 0.8516, 0.8396, 0.1286], ["Mo", 0.3517, 0.5058, 0.0634], ["Se", 0.0185, 0.1734, 0.9992], ["Se", 0.019, 0.1731, 0.1288], ["Mo", 0.5186, 0.8401, 0.0637], ["Se", 0.1855, 0.5063, 0.9988], ["Se", 0.1865, 0.5066, 0.1288], ["Mo", 0.5185, 0.3394, 0.0636], ["Se", 0.1863, 0.0051, 0.9993], ["Se", 0.1849, 0.0063, 0.1288], ["Mo", 0.6856, 0.6727, 0.0636], ["Se", 0.3519, 0.339, 0.9985], ["Se", 0.3512, 0.3386, 0.1278], ["Mo", 0.8518, 0.0074, 0.064], ["Se", 0.519, 0.6732, 0.9986], ["Se", 0.5191, 0.6735, 0.1278], ["Mo", 0.6853, 0.1734, 0.0641], ["Se", 0.3518, 0.8397, 0.9992], ["Se", 0.3518, 0.8388, 0.1287], ["Mo", 0.8517, 0.5066, 0.0639], ["Se", 0.5179, 0.172, 0.9995], ["Se", 0.5187, 0.1739, 0.129], ["Mo", 0.0189, 0.8392, 0.064], ["Se", 0.6855, 0.5061, 0.9986], ["Se", 0.6846, 0.5064, 0.1285], ["Mo", 0.0197, 0.3404, 0.0642], ["Se", 0.6856, 0.0072, 0.999], ["Se", 0.6848, 0.0066, 0.1287], ["O", 0.0328, 0.3079, 0.6696], ["Ti", 0.7941, 0.5929, 0.3321], ["O", 0.0274, 0.2006, 0.5094], ["O", 0.5714, 0.0688, 0.7299], ["Ga", 0.9594, 0.6404, 0.6098], ["O", 0.3051, 0.8332, 0.6981], ["Ga", 0.4712, 0.2141, 0.5997], ["O", 0.0964, 0.4938, 0.582], ["O", 0.0032, 0.5598, 0.6644], ["Ti", 0.8653, 0.7135, 0.7148], ["O", 0.6845, 0.5359, 0.2742], ["O", 0.8188, 0.4391, 0.5959], ["O", 0.3552, 0.062, 0.4982], ["O", 0.1244, 0.0745, 0.4236], ["Ga", 0.0956, 0.3976, 0.8476], ["Ga", 0.9493, 0.7515, 0.4995], ["Ti", 0.5169, 0.2883, 0.3647], ["O", 0.8589, 0.7109, 0.6351], ["Ti", 0.6821, 0.783, 0.5134], ["Ga", 0.147, 0.1843, 0.8662], ["O", 0.071, 0.0071, 0.7835], ["Ti", 0.7632, 0.1652, 0.4065], ["Ti", 0.7642, 0.3347, 0.5389], ["Ti", 0.5175, 0.5393, 0.5925], ["O", 0.0593, 0.0138, 0.8892], ["O", 0.4146, 0.1046, 0.3539], ["O", 0.8624, 0.0869, 0.7282], ["O", 0.7034, 0.4282, 0.4914], ["Ga", 0.8752, 0.1046, 0.5545], ["O", 0.4469, 0.9434, 0.5527], ["Ga", 0.3809, 0.4139, 0.8235], ["O", 0.9971, 0.2144, 0.8689], ["O", 0.1877, 0.5157, 0.3275], ["Ti", 0.5939, 0.6749, 0.3949], ["Ti", 0.534, 0.4883, 0.7298], ["Ti", 0.9514, 0.8965, 0.8363], ["Ga", 0.0752, 0.4434, 0.3904], ["Ga", 0.2176, 0.4237, 0.726], ["O", 0.4481, 0.9119, 0.4452], ["O", 0.3887, 0.4727, 0.2348], ["O", 0.6801, 0.8042, 0.4437], ["O", 0.5087, 0.6479, 0.3233], ["O", 0.9124, 0.0258, 0.6132], ["O", 0.7111, 0.4382, 0.3756], ["O", 0.2296, 0.566, 0.6899], ["Ti", 0.3665, 0.7279, 0.4701], ["O", 0.8313, 0.263, 0.7993], ["O", 0.8051, 0.8334, 0.7023], ["O", 0.5452, 0.5228, 0.4289], ["O", 0.0652, 0.5147, 0.8807], ["Ga", 0.259, 0.5772, 0.6187], ["O", 0.8149, 0.2938, 0.6886], ["Ti", 0.4255, 0.9584, 0.3736], ["O", 0.3778, 0.4983, 0.762], ["O", 0.3396, 0.4942, 0.5838], ["O", 0.7487, 0.7055, 0.3605], ["O", 0.1312, 0.6056, 0.4225], ["O", 0.1168, 0.0305, 0.6752], ["O", 0.1924, 0.2551, 0.7099], ["Ti", 0.0881, 0.5567, 0.5123], ["O", 0.7107, 0.9608, 0.5363], ["Ga", 0.0765, 0.7195, 0.3909], ["O", 0.0497, 0.7786, 0.8613], ["Ti", 0.0404, 0.1649, 0.4371], ["Ga", 0.8236, 0.463, 0.4349], ["O", 0.7201, 0.5486, 0.7259], ["Ti", 0.2577, 0.9057, 0.5509], ["O", 0.5566, 0.2275, 0.6615], ["O", 0.8201, 0.499, 0.8423], ["O", 0.9808, 0.6375, 0.5392], ["O", 0.2227, 0.8859, 0.4002], ["O", 0.9245, 0.6595, 0.4368], ["O", 0.5647, 0.5098, 0.8149], ["O", 0.0906, 0.619, 0.7768], ["Ga", 0.6613, 0.1479, 0.6657], ["O", 0.3945, 0.7473, 0.6184], ["Ti", 0.2077, 0.9379, 0.6679], ["Ga", 0.5199, 0.066, 0.496], ["Ga", 0.0119, 0.6086, 0.8405], ["Ti", 0.1406, 0.6715, 0.7126], ["O", 0.5975, 0.5902, 0.5242], ["O", 0.5754, 0.2539, 0.7997], ["O", 0.8516, 0.818, 0.5285], ["Ga", 0.8083, 0.8408, 0.6264], ["Ga", 0.9402, 0.3829, 0.6307], ["Ti", 0.5231, 0.4113, 0.4835], ["O", 0.6933, 0.1734, 0.4698], ["O", 0.1264, 0.3231, 0.4055], ["O", 0.3697, 0.8225, 0.3278], ["O", 0.5202, 0.537, 0.6638], ["O", 0.6168, 0.2773, 0.2918], ["Ti", 0.2122, 0.3596, 0.5319], ["Ga", 0.5115, 0.5084, 0.2856], ["Ti", 0.2152, 0.13, 0.7486], ["O", 0.6111, 0.9784, 0.643], ["Ti", 0.7221, 0.3043, 0.8346], ["O", 0.0836, 0.3662, 0.7758], ["O", 0.4111, 0.6681, 0.4101], ["O", 0.868, 0.0902, 0.4131], ["O", 0.1191, 0.8995, 0.5065], ["O", 0.4841, 0.745, 0.5178], ["O", 0.2814, 0.2241, 0.8157], ["O", 0.678, 0.2136, 0.8968], ["Ga", 0.4998, 0.1846, 0.7346], ["O", 0.8459, 0.2381, 0.5795], ["O", 0.9749, 0.6552, 0.3319], ["O", 0.2476, 0.3847, 0.8726], ["O", 0.3162, 0.0478, 0.6076], ["O", 0.1653, 0.2439, 0.5949], ["O", 0.4972, 0.3739, 0.5735], ["Ti", 0.0721, 0.1661, 0.6497], ["Ga", 0.4867, 0.8903, 0.7074], ["O", 0.5671, 0.8172, 0.7436], ["O", 0.22, 0.5104, 0.4953], ["Ti", 0.9124, 0.2552, 0.738], ["O", 0.2331, 0.7429, 0.5129], ["Ti", 0.5382, 0.8662, 0.5839], ["Ga", 0.7461, 0.9145, 0.7532], ["O", 0.1453, 0.8109, 0.609], ["O", 0.9233, 0.4186, 0.4888], ["O", 0.8757, 0.7359, 0.7883], ["Ga", 0.2219, 0.0056, 0.4486], ["O", 0.0602, 0.7852, 0.7068], ["O", 0.3273, 0.3372, 0.4976], ["O", 0.8853, 0.354, 0.3902], ["O", 0.619, 0.0635, 0.3676], ["O", 0.6375, 0.7547, 0.5973], ["O", 0.4863, 0.277, 0.4358], ["O", 0.4397, 0.3648, 0.3314], ["O", 0.7935, 0.7308, 0.8844], ["O", 0.8205, 0.9314, 0.8188], ["Ga", 0.7409, 0.6036, 0.8307], ["O", 0.5901, 0.201, 0.5537], ["Ga", 0.3611, 0.6636, 0.34], ["O", 0.4396, 0.3116, 0.7304], ["O", 0.3139, 0.0505, 0.7284], ["H", 0.4198, 0.5456, 0.2101], ["H", 0.6451, 0.3633, 0.2735], ["H", 0.1956, 0.4462, 0.3092], ["H", 0.553, 0.205, 0.2699], ["H", 0.832, 0.7054, 0.9127], ["H", 0.9164, 0.1478, 0.851], ["H", 0.1177, 0.8213, 0.8879], ["H", 0.7441, 0.209, 0.9187]]}, "structure_after_r2scan": {"lattice_angstrom": [[11.46, 0.0, 0.0], [-5.73, 9.924, 0.0], [0.0, 0.0, 25.527]], "sites_fractional": [["Mo", 0.2362, 0.6818, 0.0642], ["Se", 0.9031, 0.3482, 0.9995], ["Se", 0.9032, 0.3488, 0.1292], ["Mo", 0.4023, 0.0146, 0.0654], ["Se", 0.0698, 0.6825, 0.9991], ["Se", 0.0694, 0.6812, 0.1295], ["Mo", 0.2366, 0.1815, 0.0644], ["Se", 0.904, 0.8489, 0.0002], ["Se", 0.9027, 0.8489, 0.1297], ["Mo", 0.4027, 0.5149, 0.0643], ["Se", 0.071, 0.1827, 0.9991], ["Se", 0.0701, 0.1823, 0.1293], ["Mo", 0.5699, 0.8485, 0.0644], ["Se", 0.2366, 0.5158, 0.9989], ["Se", 0.2358, 0.5154, 0.1291], ["Mo", 0.5696, 0.3484, 0.0645], ["Se", 0.2368, 0.0144, 0.9996], ["Se", 0.2358, 0.0153, 0.1301], ["Mo", 0.7361, 0.6815, 0.0646], ["Se", 0.4031, 0.3483, 0.999], ["Se", 0.4032, 0.3481, 0.1293], ["Mo", 0.9032, 0.0159, 0.0642], ["Se", 0.5696, 0.6817, 0.9993], ["Se", 0.5694, 0.6815, 0.1296], ["Mo", 0.7357, 0.1814, 0.0645], ["Se", 0.4032, 0.8492, 0.9995], ["Se", 0.4029, 0.8473, 0.1297], ["Mo", 0.903, 0.5154, 0.0641], ["Se", 0.5671, 0.1802, 0.0003], ["Se", 0.5697, 0.1822, 0.1301], ["Mo", 0.07, 0.8485, 0.0649], ["Se", 0.736, 0.5148, 0.999], ["Se", 0.7368, 0.515, 0.1295], ["Mo", 0.0703, 0.3489, 0.0641], ["Se", 0.7362, 0.0153, 0.999], ["Se", 0.7365, 0.0151, 0.1294], ["O", 0.0215, 0.3035, 0.6676], ["Ti", 0.7774, 0.5883, 0.3313], ["O", 0.0109, 0.1972, 0.5078], ["O", 0.5607, 0.0675, 0.7313], ["Ga", 0.9461, 0.6377, 0.6096], ["O", 0.2931, 0.8298, 0.6995], ["Ga", 0.4595, 0.2115, 0.6005], ["O", 0.0822, 0.4862, 0.5801], ["O", 0.9944, 0.5577, 0.6627], ["Ti", 0.8553, 0.7129, 0.7152], ["O", 0.6637, 0.5294, 0.2742], ["O", 0.8055, 0.4368, 0.5953], ["O", 0.3412, 0.0582, 0.4978], ["O", 0.1045, 0.0671, 0.4238], ["Ga", 0.0839, 0.3947, 0.8461], ["Ga", 0.9355, 0.7487, 0.5001], ["Ti", 0.5024, 0.2822, 0.3646], ["O", 0.8474, 0.7098, 0.6355], ["Ti", 0.6676, 0.7789, 0.5134], ["Ga", 0.1375, 0.1863, 0.8682], ["O", 0.0584, 0.0031, 0.7814], ["Ti", 0.7482, 0.1652, 0.406], ["Ti", 0.7511, 0.3319, 0.5385], ["Ti", 0.5028, 0.5346, 0.5927], ["O", 0.0536, 0.0138, 0.888], ["O", 0.3908, 0.1, 0.354], ["O", 0.8483, 0.0858, 0.7285], ["O", 0.6908, 0.4273, 0.4916], ["Ga", 0.8606, 0.1005, 0.5536], ["O", 0.4339, 0.9402, 0.5518], ["Ga", 0.3715, 0.4127, 0.8238], ["O", 0.9849, 0.2122, 0.8685], ["O", 0.1743, 0.515, 0.3268], ["Ti", 0.5803, 0.671, 0.3949], ["Ti", 0.5257, 0.4883, 0.7302], ["Ti", 0.9431, 0.8981, 0.836], ["Ga", 0.0603, 0.4398, 0.3889], ["Ga", 0.212, 0.4217, 0.7254], ["O", 0.437, 0.9116, 0.4447], ["O", 0.3548, 0.4608, 0.2415], ["O", 0.6657, 0.8007, 0.4438], ["O", 0.4951, 0.6461, 0.3238], ["O", 0.8986, 0.0239, 0.6128], ["O", 0.6969, 0.4359, 0.3755], ["O", 0.2186, 0.5616, 0.6894], ["Ti", 0.355, 0.7276, 0.4705], ["O", 0.8291, 0.2767, 0.7964], ["O", 0.7931, 0.8321, 0.7022], ["O", 0.5327, 0.52, 0.4292], ["O", 0.056, 0.5124, 0.88], ["Ga", 0.2428, 0.5704, 0.618], ["O", 0.8043, 0.2915, 0.6866], ["Ti", 0.4075, 0.9568, 0.3743], ["O", 0.3697, 0.4982, 0.7624], ["O", 0.3252, 0.4896, 0.583], ["O", 0.7352, 0.702, 0.3608], ["O", 0.1155, 0.6016, 0.4214], ["O", 0.1033, 0.0261, 0.6734], ["O", 0.1861, 0.2539, 0.7076], ["Ti", 0.075, 0.5545, 0.5108], ["O", 0.6959, 0.9568, 0.5363], ["Ga", 0.0604, 0.7158, 0.3903], ["O", 0.0406, 0.7787, 0.859], ["Ti", 0.0217, 0.1597, 0.4357], ["Ga", 0.8097, 0.4621, 0.4348], ["O", 0.7102, 0.5467, 0.7252], ["Ti", 0.2447, 0.9031, 0.5511], ["O", 0.5442, 0.2249, 0.6625], ["O", 0.8101, 0.5009, 0.8426], ["O", 0.9688, 0.6352, 0.5392], ["O", 0.2068, 0.8814, 0.4013], ["O", 0.9103, 0.6578, 0.4368], ["O", 0.5553, 0.5084, 0.8154], ["O", 0.0739, 0.6105, 0.776], ["Ga", 0.6483, 0.1447, 0.6666], ["O", 0.3753, 0.7423, 0.6166], ["Ti", 0.1954, 0.9356, 0.6679], ["Ga", 0.5073, 0.0647, 0.4958], ["Ga", 0.0019, 0.6071, 0.8408], ["Ti", 0.129, 0.6667, 0.7124], ["O", 0.5832, 0.5864, 0.5249], ["O", 0.562, 0.2464, 0.8028], ["O", 0.8372, 0.8143, 0.5296], ["Ga", 0.7949, 0.8385, 0.6263], ["Ga", 0.9276, 0.3794, 0.629], ["Ti", 0.5096, 0.4069, 0.4838], ["O", 0.6816, 0.1725, 0.4701], ["O", 0.1113, 0.3202, 0.4059], ["O", 0.3574, 0.8216, 0.3287], ["O", 0.5046, 0.5332, 0.6642], ["O", 0.6014, 0.2732, 0.2917], ["Ti", 0.1977, 0.3565, 0.5305], ["Ga", 0.4918, 0.5029, 0.2865], ["Ti", 0.2048, 0.1298, 0.7492], ["O", 0.5937, 0.9738, 0.6439], ["Ti", 0.7164, 0.3075, 0.8342], ["O", 0.0768, 0.3609, 0.7745], ["O", 0.3964, 0.665, 0.4103], ["O", 0.8506, 0.087, 0.4105], ["O", 0.1049, 0.8977, 0.5077], ["O", 0.471, 0.7415, 0.5183], ["O", 0.2681, 0.2225, 0.8154], ["O", 0.6972, 0.2218, 0.8964], ["Ga", 0.4891, 0.1827, 0.7365], ["O", 0.8325, 0.235, 0.578], ["O", 0.9588, 0.6513, 0.3312], ["O", 0.2374, 0.3839, 0.8725], ["O", 0.3055, 0.044, 0.6078], ["O", 0.1526, 0.2384, 0.5925], ["O", 0.4825, 0.3694, 0.5736], ["Ti", 0.0615, 0.163, 0.6482], ["Ga", 0.4746, 0.8885, 0.7087], ["O", 0.5564, 0.8158, 0.7444], ["O", 0.2074, 0.5092, 0.4945], ["Ti", 0.9048, 0.256, 0.736], ["O", 0.2195, 0.7406, 0.5116], ["Ti", 0.5229, 0.8615, 0.5846], ["Ga", 0.7358, 0.9131, 0.7538], ["O", 0.1326, 0.808, 0.6091], ["O", 0.9093, 0.417, 0.4882], ["O", 0.8586, 0.7351, 0.7883], ["Ga", 0.2053, 0.0022, 0.4493], ["O", 0.0488, 0.7818, 0.7072], ["O", 0.3136, 0.3347, 0.4963], ["O", 0.8706, 0.352, 0.3898], ["O", 0.6009, 0.0714, 0.3678], ["O", 0.6227, 0.7513, 0.598], ["O", 0.4761, 0.2729, 0.4365], ["O", 0.4261, 0.3623, 0.334], ["O", 0.7831, 0.7361, 0.8844], ["O", 0.8138, 0.9368, 0.8189], ["Ga", 0.7302, 0.6051, 0.833], ["O", 0.5761, 0.199, 0.5533], ["Ga", 0.3476, 0.6617, 0.3405], ["O", 0.4324, 0.3117, 0.7323], ["O", 0.3025, 0.0504, 0.7278], ["H", 0.3764, 0.528, 0.2148], ["H", 0.6264, 0.3573, 0.2725], ["H", 0.1814, 0.4511, 0.3039], ["H", 0.5441, 0.1976, 0.2697], ["H", 0.813, 0.715, 0.9165], ["H", 0.9058, 0.1423, 0.8505], ["H", 0.106, 0.8222, 0.8865], ["H", 0.7776, 0.2306, 0.9125]]}, "definitions": "The barrier for holes is the channel's valence edge less the insulator's, and that for electrons is the insulator's conduction edge less the channel's. By our own rule, the glass's valence edge passes over one filled level for every 20 anions, which in oxides usually puts it 0.2 to 0.7 eV under the highest, and with nitrogen can put it further. Its conduction edge passes over up to as many empty levels that are spread over fewer than ten atoms.", "run_times": ["r²SCAN and HSE06 on the channel in our DFT code, 2 runs (3 to 12 atoms): 10 to 58 s each on 16 vCPUs (AMD EPYC).", "melt, quench and vibrations of the glass with PET-MAD, 6 runs (110 atoms): 2,395 to 4,242 s each on 4 vCPUs (AMD EPYC).", "r²SCAN relaxation of the glass in our DFT code, 6 runs (110 atoms): 220 to 949 s each on 16 vCPUs (AMD EPYC, Intel Xeon).", "levels of the glass in our DFT code, once with HSE06 and twice with dielectric-dependent PBE0, 6 runs (110 atoms): 337 to 811 s each on 16 vCPUs (AMD EPYC, Intel Xeon).", "melt and quench of the film with PET-MAD, 16 runs (144 atoms): 2,376 to 3,022 s each on 4 vCPUs (AMD EPYC).", "relaxation of the sheet on the film with PET-MAD and D3, 16 runs (180 atoms): 436 to 710 s each on 4 vCPUs (AMD EPYC).", "r²SCAN+rVV10 relaxation of the stack in our DFT code, 16 runs (180 atoms): 80 to 238 s each on 16 vCPUs (AMD EPYC, Intel Xeon)."]}